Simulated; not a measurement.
{"formula": "C8H8N2O2", "space_group": "P-1", "property": "spin–orbit splittings at the band edges", "method": {"name": "r²SCAN with spin–orbit coupling", "program": "dft", "known_error": "In our tests on 11 semiconductors with no atom heavier than tellurium, r²SCAN's split-off energies were typically 5% under the measured ones (in Carrier and Wei, arXiv:cond-mat/0403409), while its gaps are usually too narrow, and its spin splittings have had only one test against measurement (Sakano et al., arXiv:1205.3005)."}, "notes": ["The bands, and so the gap, were made self-consistent with spin–orbit coupling, with no atom moved.", "The crystal has an inversion, which with time reversal keeps every level twofold, so no band's spins are split.", "The remaining notes are on the crystal's structure and ground state.", "In a crystal of molecules, the gap in r²SCAN+rVV10 was typically 35 to 45% narrower than by G₀W₀ in our tests."], "structure": {"cell": {"a": 6.954, "b": 7.388, "c": 7.931, "alpha": 58.54, "beta": 82.01, "gamma": 76.63}, "sites": [["C", "2i", 0.0313, 0.2401, 0.4731], ["C", "2i", 0.0649, 0.7681, 0.2057], ["C", "2i", 0.1211, 0.7554, 0.374], ["C", "2i", 0.2042, 0.7608, 0.0656], ["C", "2i", 0.3203, 0.7369, 0.3996], ["C", "2i", 0.4042, 0.7414, 0.0922], ["C", "2i", 0.4468, 0.2622, 0.0575], ["C", "2i", 0.461, 0.7304, 0.2601], ["H", "2i", 0.0898, 0.2155, 0.8151], ["H", "2i", 0.1557, 0.3359, 0.1208], ["H", "2i", 0.1576, 0.7691, 0.9364], ["H", "2i", 0.2178, 0.4564, 0.8675], ["H", "2i", 0.3641, 0.729, 0.5294], ["H", "2i", 0.3694, 0.9284, 0.7081], ["H", "2i", 0.3858, 0.2788, 0.7182], ["H", "2i", 0.391, 0.1788, 0.3445], ["O", "2i", 0.0295, 0.6966, 0.6951], ["O", "2i", 0.2102, 0.176, 0.522], ["N", "2i", 0.2599, 0.349, 0.01], ["N", "2i", 0.4997, 0.1769, 0.2414]], "relaxed_in": "r²SCAN+rVV10", "starting_structure": "a measured one from the Crystallography Open Database"}, "values": {"r²SCAN_gap_without_the_coupling_eV": 3.22, "r²SCAN_gap_with_the_coupling_eV": 3.22, "valence_top_at": "Γ", "conduction_bottom_at": "Γ", "valence_spin_splitting_meV": 0, "valence_spin_splitting_coefficient_α_eV_Å": 0, "conduction_spin_splitting_meV": 0, "conduction_spin_splitting_coefficient_α_eV_Å": 0}, "ground_state": {"method": "r²SCAN+rVV10", "program": "dft", "energy_above_hull_meV_per_atom": 132, "magnetic_order": "none"}, "notes_on_the_results": {"notes": ["Without the coupling, neither edge is a threefold level that lies clear of the other bands, so no split-off energy is given."]}, "run_times": {"this_property": ["r²SCAN single point, 2 runs (40 atoms): 10 s (36 k-points) and 12 s (120 k-points) on 16 vCPUs (Intel Xeon).", "r²SCAN single point with band energies, 2 runs (40 atoms, 36 k-points): 5 s (bands at 15 k-points) and 16 s (bands at 124 k-points) on 16 vCPUs (Intel Xeon).", "r²SCAN+SOC single point with band energies (40 atoms, 36 k-points, with a search for the band edges over many further k-points): 24 s on 16 vCPUs (Intel Xeon).", "Together these used 18 vCPU-minutes."]}}